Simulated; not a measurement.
{"formula": "CrF5", "space_group": "P2_12_12_1", "property": "magnetic ground state among collinear orders", "method": {"name": "r²SCAN+U+rVV10 (U = 1 eV on Cr)", "program": "dft", "known_error": "On oxides and halides with a U in our tests, it told rightly whether a magnet has a net moment or is an antiferromagnet in 158 of 184, missed measured ordered moments by 0.3 μB on average, and gave an order to 10 of 11 that really have none. Its competing phases and elements may have used any of our builds. Put on one zero, their energies agreed within 0.13 meV per atom in nine of ten, but about one magnetic run in fifty ended in another state."}, "notes": ["The moments are spins alone, and a site's is that within a sphere whose radius is about 0.4 of its atom's shortest bond.", "A label such as F4 counts that element's sites, in the structure's order.", "In our tests on five chlorides and bromides, the gap in r²SCAN with a U was up to 1.5 eV too narrow. We have tested no fluoride, whose gap may be several eV too narrow."], "caution": "Some of these results are doubtful; see the notes after them.", "structure": {"cell": {"a": 5.052, "b": 5.097, "c": 12.605}, "sites": [["Cr", "4a", 0.2071, 0.1402, 0.4021], ["F", "4a", 0.0208, 0.347, 0.5095], ["F", "4a", 0.0725, 0.631, 0.1744], ["F", "4a", 0.1155, 0.0365, 0.8119], ["F", "4a", 0.1235, 0.8845, 0.4817], ["F", "4a", 0.1943, 0.558, 0.862]], "relaxed_in": "r²SCAN+U+rVV10 (U = 1 eV on Cr)", "starting_structure": "a guess, made by putting other elements into another crystal's structure, and relaxing or resizing it with learned potentials"}, "values": {"magnetic_order": "antiferromagnetic", "kind_of_order_is_decided_in_this_method": true, "net_moment_μB_per_formula_unit": 0.0, "site_moments_μB": {"Cr": [0.84, -0.84], "F4": [0.06, -0.06], "F5": [0.06, -0.06]}, "list_of_orders": [{"order": "the ground state's order (spins opposed in all of the Cr–Cr pairs at 3.70 Å and none at 5.05 Å)", "energy_meV_per_magnetic_atom": -0.9}, {"order": "spins opposed in all of the Cr–Cr pairs at 3.70 Å and 1/4 at 5.05 Å", "energy_meV_per_magnetic_atom": -0.2}, {"order": "spins opposed in half of the Cr–Cr pairs at 3.70 Å and half at 5.05 Å", "energy_meV_per_magnetic_atom": -0.1}, {"order": "parallel spins", "energy_meV_per_magnetic_atom": 0}]}, "ground_state": {"method": "r²SCAN+U+rVV10", "program": "dft", "energy_above_hull_meV_per_atom": 9}, "notes_on_the_results": {"notes": ["By their coarse meshes of k-points, the list's energies can be several meV off.", "The crystal lies 9 meV per atom above another structure of this formula, one from the Materials Project in space group Pbcm.", "Spins are opposed in all of the Cr–Cr pairs at 3.71 Å and in none at 5.05 Å. The spins form (001) layers 2.5 to 3.8 Å apart, two up and two down. The pairs that F bridges at over 140° are Cr–F–Cr at 3.71 Å (144°), all opposed.", "This is the lowest state found from 20 collinear starts. The list's distances and energies, per Cr, are from rougher runs with fewer k-points, on the structure relaxed from parallel spins. With the two compared states relaxed and with the full k-points, this state lies 1.0 meV per Cr below parallel spins. The list leaves out further states, from +0.3 up.", "The electrons with a U may settle in several states, and this is the lowest that a search found in this cell."]}}